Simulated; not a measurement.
{"formula": "Pd2Ag3Au", "space_group": "Cmmm", "property": "electric field gradients and quadrupole couplings", "method": {"name": "r²SCAN", "program": "our DFT code", "known_error": "These runs use's own PAW data, which differ from the ground state's."}, "notes": ["The gradients are for atoms at rest. Vzz is the tensor's principal value of largest size. A coupling is the size of eQVzz/h, for the isotope's tabulated quadrupole moment Q (Stone, IAEA, INDC(NDS)-0833, 2021). A site's number counts its element's sites in the structure's order.", "Spin–orbit coupling is left out, which can move the gradients at and beside Au. In our tests it moved some heavy elements' by next to nothing, and Bi's in Bi₂Se₃ by over half."], "caution": "Some of these results are doubtful; see the notes after them.", "structure": {"cell": {"a": 4.068, "b": 12.143, "c": 3.993}, "sites": [["Pd", "4i", 0, 0.3331, 0], ["Ag", "2c", 0.5, 0, 0.5], ["Ag", "4j", 0, 0.169, 0.5], ["Au", "2a", 0, 0, 0]], "relaxed_in": "r²SCAN", "starting_structure": "a calculated one from the Alexandria database"}, "values": {"sites": {"Pd": {"Vzz_1e21_V_per_m2": 1.66, "asymmetry": 0.1, "isotope": "105Pd", "quadrupole_coupling_size_MHz": 26.4, "highest_NQR_line_MHz": 7.91}, "Ag1": {"Vzz_1e21_V_per_m2": -2.67, "asymmetry": 0.69}, "Ag2": {"Vzz_1e21_V_per_m2": -2.02, "asymmetry": 0.61}, "Au": {"Vzz_1e21_V_per_m2": 8.98, "asymmetry": 0.02, "Vzz_axis": "along c", "isotope": "197Au", "quadrupole_coupling_size_MHz": 119, "highest_NQR_line_MHz": 59.4}}}, "ground_state": {"method": "r²SCAN", "program": "our DFT code", "energy_above_hull_meV_per_atom": 5, "magnetic_order": "none"}, "notes_on_the_results": {"notes": ["By Löwdin's projections in our DFT code, Au's d orbitals hold 9.79 electrons, and dxy + dx²−y² − (dxz + dyz)/2 − dz² is 0.00, with z along the axis of Vzz. These counts move charge from anions to cations, so they compare only between sites with like neighbours, and to about 0.03 electron. A positive imbalance makes Vzz more positive, but uneven p orbitals, which aren't counted, often outweigh it.", "The gradient at Pd is what is left of large parts that cancel. In our repeats of gradients over 0.3 × 10²¹ V/m² that passed our other checks, our DFT code's and VASP's sizes differed by over a quarter at 3 of 36 sites of Pd.", "The gradient at Au is less sure than the known error says. Those of linear gold(I) were 11 to 38% too small, and those of square-planar gold(III) up to 1.9 mm/s off, most of all where the measured one is near zero.", "At Pd, Ag1 and Ag2, a coarser mesh of k-points may change the gradient by up to a quarter, or by 0.04 × 10²¹ V/m² where it is small."]}, "run_times": {"this_property": ["Our DFT code, r²SCAN single point with electric field gradients (6 atoms, 4,200 k-points): 75 s on 4 vCPUs (Intel Xeon).", "Our DFT code, r²SCAN single point with electric field gradients on a coarser k-mesh as a check (6 atoms, 1,920 k-points): 26 s on 4 vCPUs (Intel Xeon).", "Our DFT code, r²SCAN single point (6 atoms, 864 k-points): 27 s on 4 vCPUs (AMD EPYC).", "Together these used 8.5 vCPU-minutes."]}}